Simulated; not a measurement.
{"material": "amorphous Hf₆₇Si₂₇Zr₆ oxide", "nominal_atomic_percent": {"Hf": 22.33, "O": 66.67, "Si": 9.0, "Zr": 2.0}, "how_its_cells_were_made": "The learned potential PET-MAD-S 1.6 cooled 6 melts of about 100 atoms (starting temperature 4200 to 4500 K) at 92 to 99 K/ps, with its pressure corrected to DFT's, to 45% of their starting temperature, and then to 300 K in a few ps. VASP, in r²SCAN+rVV10 without spin, then relaxed each glass's atoms and volume at 0 K. Springs kept the hot anions from pairing. So fast a quench leaves more disorder than a real glass has, and the composition may really crystallise or unmix.", "cells": 6, "density": {"method": "The volume that VASP's r²SCAN+rVV10 gave after the learned potential's quench.", "known_error": "It was 4% from the measured density (root mean square) in 45 oxide glasses and dense films.", "g_per_cm3": 7.07}, "thermal_conductivity": {"method": "Calculated by the harmonic theory of Allen and Feldman, in r²SCAN+rVV10 without spin, by our plane-wave PAW DFT code. That relaxed each cell's atoms again at its volume, to 0.003 eV/Å, and found its force constants by perturbation theory, at 500 eV and Γ. They were interpolated to 4×4×4 wavevectors, with the long-ranged forces of the Born charges. A mode's diffusivity sums its couplings to the others by the heat flux, and we gave that sum's delta function a Gaussian's standard deviation of 1.2 meV, which is four spacings of the lower half of the modes. The modes have Bose–Einstein statistics, and the structure is frozen at every temperature. Anharmonicity, the long free paths of sound waves, any electrons' heat and a film's interfaces are left out.", "known_error": "It usually reads low, and it failed its check on films. For about 55 bulk oxide glasses at room temperature, it gave a median 0.8 of the measured value, and 0.65 to 1.1 for eight in ten. About a quarter of those were measured as diffusivities, which we multiplied by our own heat capacities. For 19 oxide and nitride films the median was 0.8 too, but that range was 0.5 to 1.6, and it predicted the changes between one laboratory's films no better than assuming none. In–Zn and In–Ga–Zn oxides read 0.45 to 0.75, and no oxide of Hf or Zr could be checked. Other temperatures are nearly unchecked, and the cold values can be much lower still, as Si₃N₄'s was at 100 K.", "numerical_tests": "In tests on three to fourteen oxide cells each, other k-points, a higher cutoff or HSE06 moved the value at 300 K by under 2%. Twice the atoms moved Al₂O₃'s by 2%, and SiO₂'s by −1 ± 8%. VASP's force constants, with our own sum, agreed within 3% in two cells.", "cautions": ["Some of these results are doubtful; see the notes after them."], "at_300_k_w_per_m_k": 0.681, "its_standard_error_over_the_cells": 0.02, "by_cell_at_300_k_w_per_m_k": {"1": 0.672, "2": 0.617, "3": 0.715, "4": 0.657, "5": 0.729, "6": 0.696}, "thermal_diffusivity_at_300_k_mm2_per_s": 0.298, "by_temperature_w_per_m_k": {"100 K": 0.341, "150 K": 0.463, "200 K": 0.558, "250 K": 0.628, "300 K": 0.681, "400 K": 0.749, "500 K": 0.789, "600 K": 0.814}, "notes_on_the_results": {"cautions": ["In cells 2 and 3, some interpolated modes away from Γ are imaginary, and are left out."]}}, "minimum_thermal_conductivity": {"method": "Cahill and Pohl's formula, for comparison, with the speeds of sound from Voigt's averages of VASP's r²SCAN+rVV10 elastic constants. For those a learned potential proposed how the ions follow a strain.", "known_error": "For about 75 oxides and nitrides, the value at 300 K was a median 1.0 times the measured one, and 0.7 to 1.6 for eight in ten. Such cells' Young's moduli average about a fifth under the measured ones, so the speeds are probably a tenth low.", "longitudinal_and_transverse_speeds_km_per_s": [4.46, 2.41], "at_300_k_w_per_m_k": 0.86, "at_high_temperature_w_per_m_k": 0.94}, "thermodynamics": {"method": "Our harmonic sums over the same r²SCAN+rVV10 modes of our DFT code, at constant volume.", "known_error": "They weren't checked against measurements. They leave out anharmonicity, expansion, the glass transition and the configurational entropy.", "heat_capacity_j_per_g_k": {"100 K": 0.132, "150 K": 0.198, "200 K": 0.25, "250 K": 0.291, "300 K": 0.323, "400 K": 0.366, "500 K": 0.392, "600 K": 0.408}, "vibrational_entropy_at_300_k_j_per_k_and_mole_of_atoms": 18.7, "zero_point_energy_mev_per_atom": 77.5}, "vibrations": {"method": "Our sums over the same harmonic r²SCAN+rVV10 modes and Allen–Feldman diffusivities of our DFT code, with the cells pooled. A participation ratio is 1 where all atoms share a mode's energy equally.", "known_error": "They weren't checked against measurements. In four cells of various glasses, VASP's wavenumbers agreed within about 5 cm⁻¹ (root mean square). So small a cell describes the lowest band poorly, and overstates a localised mode's participation ratio.", "columns": ["per cent of the modes", "their mean diffusivity in mm²/s", "per cent of the conductivity at 300 K", "their mean participation ratio at Γ", "per cent of the infrared intensity at Γ, by the Born charges of every cell"], "by_wavenumber_per_cm": {"0 to 100": [9.2, 0.527, 22.7, 0.21, 0.7], "100 to 200": [17.2, 0.325, 25.4, 0.29, 3.6], "200 to 300": [14.3, 0.245, 14.7, 0.35, 9.1], "300 to 400": [12.3, 0.239, 11.1, 0.33, 14.9], "400 to 500": [12.8, 0.254, 10.6, 0.31, 20.4], "500 to 600": [11.2, 0.251, 7.7, 0.28, 14.2], "600 to 700": [6.8, 0.311, 4.7, 0.26, 7.7], "700 to 800": [5.1, 0.19, 1.7, 0.17, 6.1], "800 to 900": [3.7, 0.117, 0.6, 0.08, 6.4], "900 to 1000": [3.9, 0.102, 0.4, 0.09, 6.8], "1000 to 1100": [2.7, 0.155, 0.3, 0.07, 8.0], "1100 to 1200": [0.5, 0.139, 0.0, 0.03, 1.6], "1200 to 1300": [0.2, 0.029, 0.0, 0.02, 0.6]}}, "dielectric_response": {"method": "Perturbation theory in r²SCAN+rVV10 by our DFT code, on a shifted 2×2×2 mesh, with the ions' part from the harmonic modes at Γ. One soft mode can dominate that part in a cell, so these are medians over every cell.", "known_error": "These weren't themselves checked against measurements. In 356 oxide cells both constants were a median 2% above those of a method in VASP, whose static constant erred by about 25% against measured oxides. That one was 1.6 to 1.8 times too high for five of nine films with much La or Zr, and only 0.4 to 0.6 of the four highest measured constants, those of Nb₂O₅, SrTa₂O₆, LaLuO₃ and a bismuth borate.", "electronic_dielectric_constant": 3.7, "static_dielectric_constant": 14.0, "mean_born_charges_e": {"Hf": 4.78, "O": -2.23, "Si": 3.51, "Zr": 4.84}}, "run_times": ["r²SCAN+rVV10 relaxation, perturbation theory with a field and Allen–Feldman sums in our DFT code, 6 runs (99 to 102 atoms): 662 to 796 s each on 16 vCPUs (AMD EPYC)."]}